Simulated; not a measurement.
{"film": "amorphous Ga–Zn oxide (Ga:Zn = 1:5)", "defect": "one H in an oxygen vacancy", "method": "Plane-wave PAW DFT in VASP 6.6.1, with the potentials In_d, Ga_d_GW, Zn, O and H, at 450 eV, in a periodic amorphous cell of about 72 metal atoms, made self-consistent at the one k-point (¼, ¼, ¼). Each run begins with a rough one in PBEsol, which in a charged cell gives a BRMIX warning, as it starts from neutral atoms. Every run is a single point at a structure that r²SCAN relaxed in our DFT code, in a cell that a learned potential had quenched. A defect's structure is a minimum from a search about one site. It needn't be the lowest there, nor its charge the stable one. The cell has one defect for about 100 O, and a uniform background cancels any charge. Its O are matched to the perfect film's by the least movement, which also names any vacant site, and a distance from the defect is from the nearest of that site and its H. r²SCAN and LAK are meta-GGAs, and HSE06 is a screened hybrid. A shift is a core electron's binding energy, as XPS sees it, less its element's mean in the perfect cell. An initial-state shift has no hole, and is that of the depth of r²SCAN's 1s level, for the metals too. A shift with the hole comes from the cost in total energy of taking an electron from one atom's O 1s, In 3d, Ga 2p or Zn 2p shell and out of the cell, while the valence electrons relax, without spin, and the atoms and the other core electrons are held. That cost less the 1s level's depth is set against its mean over eight O, or two atoms of that metal, drawn at random from the perfect cell, and the difference is added to the initial-state shift. A defect's cell is aligned with the perfect one on the levels of the half of the atoms that lie furthest from the defect. The atoms described are any hydroxyl's O, the nearest metal to any H on metal and, where electrons are trapped, the nearby metal or pair of metals whose spheres gain most s electrons in r²SCAN. Beside an H, those must also match the metals that hold the electrons in our DFT code. If that leaves no O or no metal, the most changed one is added, which is that within 4 Å whose 1s level the defect moves most, up or down. In, Ga and Zn count as bonded to O within 2.65, 2.35 and 2.5 Å, and to H within 2.45, 2.2 and 2.25, and H to O within 1.3.", "film's_making": "The film is modelled by 7 cubic, periodic and stoichiometric cells of 150 atoms, with no surface and no hydrogen of their own. A learned potential cooled each from a melt, at 30 K/ps from 1,900 to 700 K, at no pressure. Most compositions were cooled more slowly, but those like this one then tend to crystallise. 1 more of this film's cells was dropped for beginning to crystallise. r²SCAN relaxed the cells to zero pressure, though a cube keeps a shear stress of about 1 GPa, and aged them: it put a vacancy (neutral, and +2) or a proton at each O, or a hydride beside each metal atom, relaxed, undid that and relaxed again, and kept any form that was over 0.04 eV lower with no O–O or metal–metal bond. A wider search can still find lower ones. A sputtered or ALD film isn't made so, and its structure may differ.", "known_errors": "An initial-state shift can have the wrong sign beside a defect: in our first 450 or so defects, r²SCAN's hole added 0.4 to 1.0 eV at a hydroxyl, and took 0.3 to 1.0 eV from a metal with trapped electrons, 0.2 ± 0.1 from a hydride's metal and 0.1 ± 0.2 from an O beside a vacancy. Beside a charged defect that was alone, with no free carriers, the shifts would be roughly 0.2 eV higher for each positive charge and lower for each negative one, which can be 100% of them, and that isn't added. The few drawn atoms leave the zero of the shifts with a hole unsure by about 0.04 eV, or 8% of a shift of 0.5 eV. In five defects' cells, a cutoff of 600 eV or four k-points moved r²SCAN's shifts by at most 0.01 eV, or 2% of their mean size. Between gases, such shifts were within about 5% of those of PySCF with all electrons, though each metal had only two or three gases. No larger cell was tried, and no second code has repeated a film.", "lab_check": "Against hydroxyls' measured O 1s shifts in eight crystalline hydroxides and oxyhydroxides, r²SCAN's were 14% (0.16 eV) off on average, mostly too small, which passes our bar of 25%. LAK's and HSE06's were 12% off. In amorphous InGaZnO₄, ZnGa₂O₄ and ZnAl₂O₄, seven separations of O 1s from a metal's line, less the same in that metal's own oxide, were 92% (0.23 eV) off in r²SCAN, which misses that bar, though the sources themselves scatter by 0.1 to 0.3 eV. The shifts of metal–metal bonds in GaSe and InSe had the right sign and were 33% too small, but are too few for a test. No shift at a vacancy or a hydride was checked.", "series": "XPS shifts: single H atoms in oxygen vacancies in amorphous Ga–Zn oxide (Ga:Zn = 1:5)", "cell": {"name": "cell 2, site 83", "atoms_with_no_defect": "Ga12 Zn60 O78", "side_Å": 12.43, "film's_density_g/cm³": 5.27}, "charge": "−1", "hydrogen_is": "H on metal", "metals_about_the_vacant_site_in_the_perfect_film": "GaZn2", "atoms_within_4_Å_of_the_defect_or_described_below,_by_their_numbers_in_this_cell,_xyz_in_Å": "the vacant site: 0.26 0.06 -0.46; H 149: 0.00 0.00 0.00; Zn 32: -0.60 -1.49 -0.45; Zn 28: 0.81 0.04 1.55; Zn 37: 2.32 1.78 -0.09; O 73: 2.93 0.16 -1.02; Zn 48: 2.40 -1.65 -0.41; O 90: 1.49 2.24 -1.85; O 140: -1.46 2.20 1.20; O 80: 0.90 -2.73 -0.96; O 99: 2.26 -1.17 1.44; Ga 3: 2.04 0.65 -2.72; O 115: -1.18 -2.41 1.30; O 121: -0.51 0.00 2.95; O 95: 0.36 0.21 -3.56; O 116: -2.05 -1.62 -1.79; O 87: 1.97 1.76 1.80; Zn 52: -2.05 -1.10 2.42; O 92: -3.41 -0.23 0.90; Ga 9: -3.12 1.63 0.61; Zn 15: -1.21 1.81 3.10; O 88: -3.37 1.76 -1.20; Zn 67: 3.44 -0.75 -4.09", "about_this_form": ["A wider search in r²SCAN has since found a lower form at this site and charge.", "Its H is bonded as at charge +1, and metals nearby trap the two further electrons. Except in Ga-rich films with no In, such forms nearly always lie over their site's form at +1 in HSE06, even with the Fermi level at the conduction edge."], "atoms": [{"line": "O 1s of atom 90", "is": "the most changed O within 4 Å", "neighbours_(and_how_many_O_each_metal_has)": "Ga at 1.90 Å (3 O), Zn at 2.00 Å (4 O), Zn at 2.00 Å (4 O), Zn at 2.03 Å (4 O)", "from_the_defect_Å": 2.86, "in_the_perfect_film": "Ga at 1.89 Å (4 O), Zn at 1.89 Å (3 O), Zn at 2.01 Å (4 O), Zn at 2.06 Å (4 O)", "moved_from_there_Å": 0.28, "initial-state_shift_in_r²SCAN_eV": 0.04, "of_which_the_change_from_the_perfect_film_eV": -0.53, "shift_with_the_hole_eV": {"r²SCAN": 0.03, "LAK": 0.0, "HSE06": 0.0}}, {"line": "Zn 2p of atom 32", "is": "the nearest metal to an H on metal", "neighbours": "O at 1.98, 2.00 and 2.06 Å; H at 1.67 Å; nearest metal Zn at 2.88 Å", "from_the_defect_Å": 1.67, "in_the_perfect_film": "O at 1.93, 1.97, 1.99 and 2.04 Å; nearest metal Ga at 2.97 Å", "moved_from_there_Å": 0.23, "initial-state_shift_in_r²SCAN_eV": 0.19, "of_which_the_change_from_the_perfect_film_eV": 0.74, "shift_with_the_hole_eV": {"r²SCAN": -0.07, "LAK": -0.07, "HSE06": -0.14}}, {"line": "Ga 2p of atom 3", "is": "a metal with a share of the trapped electrons", "neighbours": "O at 1.90, 1.93 and 1.97 Å; nearest metal Zn at 2.41 Å", "from_the_defect_Å": 2.93, "in_the_perfect_film": "O at 1.83, 1.84, 1.84 and 1.89 Å; nearest metal Zn at 2.96 Å", "moved_from_there_Å": 1.18, "s_electrons_gained_in_r²SCAN": 0.13, "initial-state_shift_in_r²SCAN_eV": 0.15, "of_which_the_change_from_the_perfect_film_eV": 0.36, "shift_with_the_hole_eV": {"r²SCAN": -0.37, "LAK": -0.37, "HSE06": -0.43}}, {"line": "Zn 2p of atom 67", "is": "a metal with a share of the trapped electrons", "neighbours": "O at 1.99, 1.99 and 2.04 Å; nearest metal Ga at 2.41 Å", "from_the_defect_Å": 4.89, "in_the_perfect_film": "O at 1.90, 1.99, 2.00 and 2.01 Å; nearest metal Ga at 3.07 Å", "moved_from_there_Å": 0.26, "s_electrons_gained_in_r²SCAN": 0.1, "initial-state_shift_in_r²SCAN_eV": 0.74, "of_which_the_change_from_the_perfect_film_eV": 0.75, "shift_with_the_hole_eV": {"r²SCAN": 0.04, "LAK": 0.01, "HSE06": -0.07}}], "other_atoms_within_4_Å": {"columns": "the atom (and its neighbours), its distance from the defect in Å, its initial-state shift in r²SCAN, and the change in that from the perfect film, in eV", "rows": ["Zn 28 (3 O and 1 H, was 4 O) 1.74 0.06 0.45", "Zn 37 (4 O, was 3 O) 2.71 0.32 -0.92", "O 73 (GaZn3, was GaZn2) 2.72 -0.23 0.15", "Zn 48 (4 O) 2.73 -0.41 0.26", "O 140 (GaZn2) 2.90 -0.45 0.07", "O 80 (GaZn2) 2.90 -0.34 0.29", "O 99 (Zn3) 2.92 -1.16 -0.22", "O 115 (Zn4) 2.99 -0.43 -0.04", "O 121 (Zn4) 3.00 -0.12 0.02", "O 95 (Ga2Zn) 3.10 -0.04 -0.24", "O 116 (Zn4) 3.15 -0.16 0.09", "O 87 (GaZn3) 3.20 0.38 -0.16", "Zn 52 (5 O) 3.35 -0.21 0.05", "O 92 (GaZn3) 3.54 0.42 0.04", "Ga 9 (4 O) 3.57 -0.38 0.06", "Zn 15 (4 O) 3.79 -0.67 0.04", "O 88 (GaZn2) 3.99 -0.41 0.05"]}, "initial-state_shifts_in_r²SCAN_of_the_cell's_77_O": {"mean_change_from_the_perfect_film_of_the_12_within_4_Å_eV": -0.04, "greatest_eV": {"here": 0.73, "at_the_same_sites_in_the_perfect_film": 0.72}, "number_over_+0.8_eV": {"here": 0, "at_the_same_sites_in_the_perfect_film": 0}}, "rough_addition_to_the_shifts_beside_the_defect_if_it_were_alone,_with_no_background_or_free_carriers,_as_a_point_charge_in_the_film's_calculated_static_permittivity_eV": -0.25, "mean_seconds_for_one_hole_on_16_vCPUs,_with_the_last_two_starting_from_r²SCAN's_orbitals": {"the start in PBEsol": 236, "r²SCAN": 259, "LAK": 292, "HSE06": 2279}, "run_times": ["r²SCAN ground state, with core levels and field gradients, in VASP, 2 runs (150 atoms): 401 to 541 s each on 16 vCPUs (AMD EPYC, Intel Xeon).", "single points with a core hole in r²SCAN, then LAK, then HSE06, in VASP, 4 runs (150 atoms): 1,865 to 3,927 s each on 16 vCPUs (AMD EPYC, Intel Xeon).", "LAK ground state, with core levels and field gradients, in VASP (150 atoms): 455 s on 16 vCPUs (Intel Xeon).", "HSE06 ground state, with core levels and field gradients, in VASP (150 atoms): 2,028 s on 16 vCPUs (AMD EPYC)."]}